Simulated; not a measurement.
{"formula": "UO", "space_group": "Fm-3m", "property": "cell", "units": {"volume": "Å³ per atom", "a": "Å"}, "notes": ["A calculated cell leaves out zero-point and thermal expansion, unless its method names them.", "The starting structure is a calculated one from the Materials Project, with 2 atoms in the primitive cell.", "Rock-salt UO is known only with some C or N in place of O. This is the ideal pure compound.", "Each ground state has the lowest of a few collinear magnetic orders, which needn't be the real crystal's.", "A method without structure_from relaxed the crystal itself. Its time sums all of its runs on this crystal, with any search of magnetic orders. A method with structure_from starts from that ground state, whose runs its time leaves out, and so does one with relaxed_again_from, which then relaxes the crystal by its own method. Runs on elements and free atoms, which many crystals share, are mostly left out too. Machines differ, so like runs' times can differ severalfold. K-points are counted before symmetry."], "notes_on_several_methods": [{"methods": ["LDA", "AM05", "BLYP", "PBE", "PBEsol", "revPBE", "RPBE", "BEEF-vdW", "optB86b-vdW", "optB88-vdW", "PBE+D3", "rev-vdW-DF2", "revPBE+D3", "rVV10", "vdW-DF-cx", "vdW-DF2", "vdW-DF3-opt2", "MS2", "revTPSS", "r²SCAN", "r²SCAN+D3", "r²SCAN+D4", "r²SCAN+rVV10", "SCAN"], "note": "The ground state's runs didn't search the filling of the open d or f shell, so a state of lower energy, perhaps with a gap, may have been missed."}], "calculated": {"the local density approximation": [{"method": "LDA", "program": "our DFT code", "values": {"volume": 13.51, "a": 4.764}, "magnetic_order": "ferromagnetic", "vCPU_hours": 0.76, "longest_run": "Our DFT code, LDA relaxation (4 atoms, 864 k-points, spin-polarised, 8 steps): 56 s on 4 vCPUs (Intel Xeon)"}], "GGAs": [{"method": "AM05", "program": "VASP 6.6.1", "values": {"volume": 13.68, "a": 4.784}, "magnetic_order": "ferromagnetic"}, {"method": "BLYP", "program": "our DFT code", "values": {"volume": 15.26}, "magnetic_order": "ferromagnetic", "vCPU_hours": 1.9, "longest_run": "Our DFT code, BLYP relaxation (4 atoms, 4,000 k-points, spin-polarised, 6 steps): 2.6 min on 16 vCPUs (Intel Xeon)"}, {"method": "PBE", "program": "VASP 6.6.1", "values": {"volume": 14.32, "a": 4.857}, "magnetic_order": "ferromagnetic, undecided"}, {"method": "PBE", "program": "our DFT code", "values": {"volume": 14.39, "a": 4.865}, "magnetic_order": "ferromagnetic, undecided", "vCPU_hours": 1.0, "longest_run": "Our DFT code, PBE relaxation (4 atoms, 864 k-points, spin-polarised, 9 steps): 65 s on 4 vCPUs (Intel Xeon)"}, {"method": "PBEsol", "program": "our DFT code", "values": {"volume": 13.79, "a": 4.796}, "magnetic_order": "ferromagnetic", "vCPU_hours": 0.87, "longest_run": "Our DFT code, PBEsol relaxation (4 atoms, 864 k-points, spin-polarised, 9 steps): 64 s on 4 vCPUs (Intel Xeon)"}, {"method": "PBEsol", "program": "VASP 6.6.1", "values": {"volume": 13.74, "a": 4.79}, "magnetic_order": "ferromagnetic"}, {"method": "revPBE", "program": "our DFT code", "values": {"volume": 14.64}, "magnetic_order": "antiferromagnetic", "vCPU_hours": 0.97, "longest_run": "Our DFT code, revPBE relaxation (8 atoms, 432 k-points, spin-polarised, 8 steps): 48 s on 16 vCPUs (Intel Xeon)"}, {"method": "RPBE", "program": "our DFT code", "values": {"volume": 14.73}, "magnetic_order": "antiferromagnetic", "vCPU_hours": 1.2, "longest_run": "Our DFT code, RPBE relaxation (4 atoms, 4,000 k-points, spin-polarised, 5 steps): 88 s on 16 vCPUs (Intel Xeon)"}], "GGAs with dispersion forces": [{"method": "BEEF-vdW", "program": "VASP 6.6.1", "values": {"volume": 14.79}, "magnetic_order": "ferromagnetic, undecided"}, {"method": "optB86b-vdW", "program": "VASP 6.6.1", "values": {"volume": 14.12, "a": 4.834}, "magnetic_order": "ferromagnetic, undecided"}, {"method": "optB88-vdW", "program": "VASP 6.6.1", "values": {"volume": 14.48}, "magnetic_order": "ferromagnetic"}, {"method": "PBE+D3", "program": "our DFT code", "values": {"volume": 14.03, "a": 4.824}, "magnetic_order": "ferromagnetic, undecided", "vCPU_hours": 0.76, "longest_run": "Our DFT code, PBE+D3 relaxation (4 atoms, 864 k-points, spin-polarised, 9 steps): 65 s on 4 vCPUs (Intel Xeon)"}, {"method": "rev-vdW-DF2", "program": "VASP 6.6.1", "values": {"volume": 14.14, "a": 4.836}, "magnetic_order": "ferromagnetic"}, {"method": "revPBE+D3", "program": "our DFT code", "values": {"volume": 13.96}, "magnetic_order": "antiferromagnetic, undecided", "vCPU_hours": 0.96, "longest_run": "Our DFT code, revPBE+D3 relaxation (4 atoms, 864 k-points, spin-polarised, 9 steps): 65 s on 4 vCPUs (Intel Xeon)"}, {"method": "rVV10", "program": "VASP 6.6.1", "values": {"volume": 14.96}, "magnetic_order": "ferromagnetic"}, {"method": "vdW-DF-cx", "program": "VASP 6.6.1", "values": {"volume": 13.92, "a": 4.811}, "magnetic_order": "ferromagnetic"}, {"method": "vdW-DF2", "program": "VASP 6.6.1", "values": {"volume": 15.95}, "magnetic_order": "ferromagnetic"}, {"method": "vdW-DF3-opt2", "program": "VASP 6.6.1", "values": {"volume": 14.09, "a": 4.831}, "magnetic_order": "ferromagnetic"}], "meta-GGAs": [{"method": "MS2", "program": "VASP 6.6.1", "notes": ["In our tests on magnetic metals, MS2's runs in VASP on one structure settled in states up to 0.17 eV per atom apart."], "values": {"volume": 13.9}, "magnetic_order": "ferromagnetic"}, {"method": "revTPSS", "program": "VASP 6.6.1", "values": {"volume": 13.94, "a": 4.814}, "magnetic_order": "ferromagnetic"}, {"method": "r²SCAN", "program": "our DFT code", "values": {"volume": 14.48}, "magnetic_order": "ferromagnetic", "vCPU_hours": 4.9, "longest_run": "Our DFT code, r²SCAN relaxation (4 atoms, 3,600 k-points, spin-polarised, 9 steps): 5.9 min on 16 vCPUs (Intel Xeon)"}, {"method": "r²SCAN", "program": "VASP 6.6.1", "values": {"volume": 14.44}, "magnetic_order": "ferromagnetic"}, {"method": "r²SCAN+D3", "program": "our DFT code", "values": {"volume": 14.31}, "magnetic_order": "ferromagnetic", "vCPU_hours": 5.5, "longest_run": "Our DFT code, r²SCAN+D3 relaxation (4 atoms, 3,600 k-points, spin-polarised, 11 steps): 6.8 min on 16 vCPUs (Intel Xeon)"}, {"method": "r²SCAN+D4", "program": "our DFT code", "values": {"volume": 14.37}, "magnetic_order": "ferromagnetic", "vCPU_hours": 4.6, "longest_run": "Our DFT code, r²SCAN+D4 relaxation (4 atoms, 3,600 k-points, spin-polarised, 9 steps): 4.0 min on 16 vCPUs (AMD EPYC)"}, {"method": "r²SCAN+rVV10", "program": "our DFT code", "values": {"volume": 14.31}, "magnetic_order": "ferromagnetic", "vCPU_hours": 7.2, "longest_run": "Our DFT code, r²SCAN+rVV10 relaxation (4 atoms, 3,600 k-points, spin-polarised, 12 steps): 11 min on 16 vCPUs (Intel Xeon)"}, {"method": "SCAN", "program": "VASP 6.6.1", "notes": ["In our first four compounds of uranium, SCAN in VASP lay unusually far from r²SCAN, by 0.6 to 0.9 eV per U and 3 to 5% in volume. We haven't checked whether that comes from the functional or from its PAW file, which was made for PBE."], "values": {"volume": 14.03}, "magnetic_order": "antiferromagnetic"}], "functionals with a Hubbard U": [{"method": "r²SCAN+U", "program": "our DFT code", "values": {"volume": 15.57}, "magnetic_order": "antiferromagnetic", "vCPU_hours": 33, "longest_run": "Our DFT code, r²SCAN+U relaxation (4 atoms, 3,420 k-points, spin-polarised, 5 steps): 14 min on 16 vCPUs (Intel Xeon)", "notes_on_the_results": {"notes": ["Its relaxed structure has space group R-3m, to within 0.1 Å."]}}], "hybrid functionals": [{"method": "B3LYP", "program": "our DFT code", "values": {"volume": 15.89, "a": 5.028}, "magnetic_order": "ferromagnetic", "vCPU_hours": 53, "longest_run": "Our DFT code, B3LYP relaxation (2 atoms, 12×12×12 k-mesh, spin-polarised, 14 steps): 1.7 h on 16 vCPUs (Intel Xeon)"}, {"method": "HSE06", "program": "our DFT code", "values": {"volume": 14.56, "a": 4.884}, "magnetic_order": "ferromagnetic", "vCPU_hours": 33, "longest_run": "Our DFT code, HSE06 relaxation (2 atoms, 12×12×12 k-mesh, spin-polarised, 10 steps): 63 min on 16 vCPUs (Intel Xeon)"}, {"method": "HSE06+D3", "program": "our DFT code", "values": {"volume": 14.02, "a": 4.822}, "magnetic_order": "ferromagnetic", "vCPU_hours": 21, "longest_run": "Our DFT code, HSE06+D3 relaxation (2 atoms, 12×12×12 k-mesh, spin-polarised, 7 steps): 29 min on 16 vCPUs (Intel Xeon)"}, {"method": "HSEsol", "program": "our DFT code", "values": {"volume": 14.16, "a": 4.839}, "magnetic_order": "ferromagnetic", "vCPU_hours": 21, "longest_run": "Our DFT code, HSEsol relaxation (2 atoms, 12×12×12 k-mesh, spin-polarised, 7 steps): 31 min on 16 vCPUs (Intel Xeon)"}, {"method": "PBE0", "program": "our DFT code", "values": {"volume": 14.6, "a": 4.889}, "magnetic_order": "ferromagnetic", "vCPU_hours": 42, "longest_run": "Our DFT code, PBE0 relaxation (2 atoms, 12×12×12 k-mesh, spin-polarised, 8 steps): 68 min on 16 vCPUs (Intel Xeon)"}, {"method": "r²SCAN0", "program": "our DFT code", "values": {"volume": 14.69}, "magnetic_order": "ferromagnetic", "vCPU_hours": 17, "longest_run": "Our DFT code, r²SCAN0 relaxation (2 atoms, 12×12×12 k-mesh, spin-polarised, 5 steps): 20 min on 16 vCPUs (Intel Xeon)"}, {"method": "r²SCANh", "program": "our DFT code", "values": {"volume": 14.56}, "magnetic_order": "ferromagnetic", "vCPU_hours": 17, "longest_run": "Our DFT code, r²SCANh single point (2 atoms, 12×12×12 k-mesh, spin-polarised): 22 min on 16 vCPUs (Intel Xeon)"}]}, "without_a_value": [{"methods": ["LAK in VASP"], "why": "It gave no result. The electrons settled in another state when the bands were calculated."}, {"methods": ["r²SCAN-L in VASP"], "why": "Our set-up doesn't run it."}, {"methods": ["OFR2 in VASP"], "why": "Our set-up doesn't run it."}, {"methods": ["r²SCAN in ABINIT"], "why": "Our set-up doesn't run it."}], "notes_on_the_results": {"notes": ["The ground states with a U are in r²SCAN+U (U = 1 eV on uranium)."], "notes_on_several_methods": [{"methods": ["BLYP", "revPBE", "RPBE", "BEEF-vdW", "optB88-vdW", "revPBE+D3", "rVV10", "vdW-DF2", "MS2", "r²SCAN", "r²SCAN+D3", "r²SCAN+D4", "r²SCAN+rVV10", "SCAN", "r²SCAN0", "r²SCANh"], "note": "Its relaxed structure has space group R-3m."}]}}